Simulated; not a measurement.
{"formula": "Pr2O2(CN2)", "space_group": "P-3m1", "property": "orbital make-up of the electronic states", "method": {"name": "r²SCAN, with Löwdin's projections of the states", "program": "our DFT code", "known_error": "In our tests on 61 crystals, our DFT code and VASP agreed within 0.05 eV on a centre and 1 point on a share nine times in ten, but another choice of orbitals often changes a share by 10 to 60% of itself, and typically moves a centre by 0.1 eV, or by 0.3 for an early metal's d and 0.7 for a metal's p."}, "notes": ["Our DFT code projects the states on free atoms' orbitals, made orthogonal by Löwdin's method, and our own script averages over energy, so counts and shares are approximate.", "A shell's centre is the mean energy of the middle 80% of its filled states, over all its element's atoms, and its marks are the means around their 10% and 90% points. Its count includes its share of the bonds, so a formally empty shell has one too.", "What a shell has below the lowest energy that is counted, as in the 2s bands of N, O and F, is left out, so its count can be short.", "Energies are from the valence-band top, and states are counted down to −12 eV. A shell may have gaps between its marks, so its centre is a mean and needn't be a level. Weight in a distant band can pull a mark far out, and the centre too.", "The shares of the highest filled and the lowest empty state are means over any states that are degenerate with them. Those within 0.3 eV can differ, since a flatter band nearby can outweigh that state.", "The rest of the states lies in shells that aren't named, such as most elements' outer s, or in no orbital, as between the atoms. At the lowest empty state it is so large that the named shells are a poor description. Most metals' empty p shells aren't projected on, so their neighbours' counts and shares take in part of that weight.", "The d shell of Pr is wide enough to take in part of the neighbours' states, so its weight in the filled states can be too high.", "The remaining notes are on the crystal's structure and ground state.", "Pr is calculated as trivalent, with its 4f electrons held in the core, so their moment and levels are left out. Its PAW file is pslibrary's, regenerated with an added f projector that was set by agreement with VASP.", "Pr's filled 4f level can really lie above the anions' bands, and narrow the gap greatly.", "The gap in r²SCAN is usually too narrow, unless a real 4f level lies inside it."], "structure": {"cell": {"a": 3.949, "c": 8.386}, "sites": [["Pr", "2d", "1/3", "2/3", 0.3184], ["C", "1a", 0, 0, 0], ["O", "2d", "1/3", "2/3", 0.6037], ["N", "2c", 0, 0, 0.1465]], "relaxed_in": "r²SCAN", "starting_structure": "a calculated one from the Materials Project"}, "values": {"filled_shells": {"Pr 5d": {"electrons_per_atom": 1.2, "centre_eV": -2.5, "lower_mark_eV": -4.8, "upper_mark_eV": -1.0}, "C 2p": {"electrons_per_atom": 1.9, "centre_eV": -4.41, "lower_mark_eV": -4.8, "upper_mark_eV": -3.8}, "O 2p": {"electrons_per_atom": 4.8, "centre_eV": -1.81, "lower_mark_eV": -2.6, "upper_mark_eV": -0.8}, "N 2p": {"electrons_per_atom": 3.9, "centre_eV": -2.72, "lower_mark_eV": -5.3, "upper_mark_eV": -0.2}}, "shares_within_0.3_eV_of_the_valence_band_top_percent": {"N 2p": 73, "O 2p": 21, "Pr 5d": 3, "the rest": 3}, "shares_within_0.3_eV_of_the_conduction_band_bottom_percent": {"Pr 5d": 69, "O 2p": 11, "N 2p": 1, "the rest": 19}, "shares_of_the_highest_filled_state_percent": {"N 2p": 83, "O 2p": 14, "the rest": 2}, "shares_of_the_lowest_empty_state_percent": {"Pr 5d": 22, "O 2p": 5, "the rest": 73}}, "ground_state": {"method": "r²SCAN", "program": "our DFT code", "energy_above_hull_meV_per_atom": 0, "magnetic_order_without_4f_moments": "none"}, "run_times": {"this_property": ["Our DFT code, r²SCAN single point with density of states (7 atoms, 192 k-points, 1,792-point k-mesh for the density of states): 7 s on 16 vCPUs (AMD EPYC)."]}}